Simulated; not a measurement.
{"property": "capture of carriers at a defect's level", "host": "wurtzite GaN", "formula": "GaN", "space_group": "P6_3mc", "defect": "an interstitial Rh", "symbol": "Rh_i", "level": "(+1/0)", "series": ["Capture at the levels of Rh_i in wurtzite GaN", "Capture at the (+1/0) level of Rh_i in wurtzite GaN, alone and with a neighbouring defect", "Capture at the (+1/0) level of interstitials in wurtzite GaN", "Capture at the (+1/0) level of interstitial Rh, in several hosts"], "method": "Every value is calculated by DFT, and not measured, in our plane-wave PAW DFT code. Each is under its method's name: the screened hybrid HSE06; DD-r²SCAN, which is r²SCAN with a share of 1/ε∞ = 0.184 of unscreened exact exchange; the middle-range hybrid HISS; or plain r²SCAN, whose gap is too narrow. The cell has 156 sites, on r²SCAN's lattice, with one mean-value k-point and smooth cutoffs centred on 480 eV (HSE06 and HISS) and 510 eV (DD-r²SCAN and r²SCAN). Each charge's start came from a search of many sites, shapes and spins in r²SCAN and HSE06. HSE06 relaxed those starts. To find two states that a downhill path joins, one charge's structure is then given the other charge and relaxed. Each method relaxed both states at those spins, and followed each along the line through the minima, with closed shells kept unpolarised. Lower electronic states were searched for at both minima's structures, and not at the other points. The points take a looser SCF tolerance than the default, which moved a test's energy by under 0.2 meV. Where the carrier leaves its orbital on the defect, the difference of the two curves is extended as a straight line. Levels have Kumagai and Oba's correction (Phys. Rev. B 89, 195205), and count from that method's own band edges. The ions beyond the cell are added, as a second vibration that a point charge displaces, to the relaxation energies, Huang–Rhys factors, light, barriers and cross-sections. Cross-sections follow Alkauskas, Yan and Van de Walle (Phys. Rev. B 90, 075202), on each method's anharmonic curves. All take HSE06's electron–phonon coupling with the bands within 26 meV of the edge, uncorrected for the cell's charge, and a point charge's Sommerfeld factor at HSE06's harmonic mean mass. That analysis is by our own code. There is no spin–orbit coupling, dispersion term, vibrational entropy or narrowing of the gap by vibrations.", "lab_check": {"result": "This kind missed most of the marks that were set before it was compared with measurements. Only its levels passed. The figures are HSE06's, mostly for Si, Ge and GaN, and no gate oxide or silicon nitride was checked.", "levels": "Passed in HSE06 and DD-r²SCAN, and missed in the other two. 55 of 57 were found, and missed by 0.13 eV on average (10% of the gap), and by up to 0.67. DD-r²SCAN's missed by 0.13, HISS's by 0.18 and r²SCAN's by 0.28. Differences within a host missed by 0.14 eV, which is 90% of their mean size, though those over 0.2 eV had the right sign in 93% of pairs. The only three in oxides (Ga₂O₃ and ZnO) were all about 0.4 eV too shallow (34 to 71% of their depth). HSE06's gaps of GaN and AlN are 8% too narrow, and the other hybrids' 5 to 16% too wide. Oxides' gaps may be further off.", "relaxation_energies": "Missed. 20 were too large by 0.17 eV on average (53% of the measured mean), as an offset and not a factor, and the other hybrids' were larger still. In GaN about 0.07 eV of that comes from how the measured ones are defined. Changes within a host were good to 28%, and those over 0.1 eV had the right sign in 96% of pairs. Ten phonon energies were 37% too low, largely as they leave out the ions beyond the cell.", "light": "Missed. All 16 energies were too low, by 0.45 eV on average (17%; DD-r²SCAN's missed by 12% and HISS's by 11%) and by up to 1.3 in ZnO, though changes over 0.2 eV within a host all had the right sign. Ten widths in GaN were within 11% on average, but their order was unreliable.", "cross_sections": "Missed badly. 30 of 44 got a value. The 16 that release under three times their relaxation energy were off by a median factor of 10, and by up to 10⁵. The other 14 were off by a median factor of about 6,000, and by up to 10¹⁰ or more, nearly all too low, as were all 7 at attractive centres.", "barriers": "Missed. The cross-sections' own had a value for only 11, which missed by 0.02 eV on average, or as much as their size. Of the 16 classical barriers on the curves, 8 were under 0.1 eV, and the rest were 0.12 to 2.3 eV. So a high barrier or a small cross-section here doesn't show that the real capture is slow."}, "known_error": "A random sample, of 69 levels of 25 defects, was repeated in HSE06 in a cell about twice as large, at one k-point. In gaps over 2 eV the levels moved by 0.3% of the gap on average, the relaxation energies by 1.5% of their mean and the barriers by 5% of theirs. In narrower gaps those were 1.3%, 7% and 27%, the last mostly in a few cases. Cross-sections typically moved under twofold, but at worst by over 10⁵ (in Ge). By the later, fuller set of those repeats, about one in nine distances between the minima, and one in seven Huang–Rhys factors, moved by 10% or more. Searching 26 crossings in all coordinates changed their barriers by about 20% of their mean, and lowered 5 by over 0.1 eV. In a small cell, VASP's HSE06 repeated 172 sums of the two relaxation energies to 0.3% of their mean in the wider gaps, and to 0.5% in the narrower. In one more it ended in another electronic state, and was 55% higher. A barrier that rests on an extended curve is rough. Searching 47 defects again, with three times the random moves, found a state that was over 0.1 eV lower at 5 of their 154 stable charges (3%), all in oxides.", "definitions": "Q is the mass-weighted distance along the straight line from the higher charge's minimum (x = 0) to the lower's (x = 1). A charge's relaxation energy is its energy at the other's structure above its own minimum. Its phonon energy is from the cell's curvature along Q about that minimum, and its Huang–Rhys factor counts the phonons in its relaxation. A barrier on the curves is the least classical energy at which the two states meet, with the carrier at its band's edge. Tunnelling or a crossing off the line can make a real activation energy far lower, and a repulsive centre's field adds to it. Marcus's is (released − λ)²/4λ, for the mean relaxation energy λ, where the two are within twofold. A capture is inverted if it releases more than the final charge's relaxation energy. Light's energies are vertical ones, between the level and that band's edge. They're given where they lie in the gap and both charges keep the carrier on the defect, and don't show that it glows. A width is at half height, for a Gaussian. It takes one vibration along the line for all those in the cell, and so is narrower than they would give wherever soft and stiff ones both take part. A cross-section is for direct capture by many phonons alone, into one final structure, and is the coefficient over √(3kT/m), with the density-of-states mass. It leaves out capture through excited or hydrogen-like states, other vibrations, Auger capture and light, so a real one can be far larger. The carrier is taken to be in its band, though many oxides trap holes by themselves. A host's atom between the sites, with an empty site beside it, has sometimes just swung aside by about 1 Å, with its bonds whole. A small v is a vacancy.", "notes_with_values_in_HSE06_unless_they_name_another_method": ["Some of these results are doubtful; see the notes after them."], "band_gap_eV": {"HSE06": 3.21, "DD-r²SCAN": 3.69, "HISS": 4.06, "r²SCAN": 2.36}, "level_above_valence_band_eV": {"HSE06": 1.98, "DD-r²SCAN": 2.29, "HISS": 2.52, "r²SCAN": 1.31}, "distance_between_the_minima_u½Å": {"HSE06": 11.22, "DD-r²SCAN": 11.34, "HISS": 11.27, "r²SCAN": 11.41}, "longest_move_of_an_atom_Å": {"HSE06": 0.92, "DD-r²SCAN": 0.94, "HISS": 0.94, "r²SCAN": 0.94}, "part_of_each_relaxation_energy_from_ions_beyond_the_cell_eV": 0.14, "states": [{"charge": 1, "net_spin_μB": 2, "structure_in_HSE06": "One Rh lies between the sites, with 6 N at 2.22 to 2.43 Å and 6 Ga at 2.29 to 2.61 Å. Only an atom's twelve nearest neighbours are counted, and others may be as near as the last.", "relaxation_energy_eV": {"HSE06": 0.85, "DD-r²SCAN": 0.92, "HISS": 1.04, "r²SCAN": 0.68}, "phonon_energy_meV": {"HSE06": 22, "DD-r²SCAN": 23, "HISS": 23, "r²SCAN": 21}, "Huang_Rhys_factor": {"HSE06": 33.0, "DD-r²SCAN": 36.0, "HISS": 40.0, "r²SCAN": 27.0}}, {"charge": 0, "net_spin_μB": 1, "structure_in_HSE06": "One Rh lies between the sites, with 3 N at 1.92 to 2.29 Å and 5 Ga at 2.20 to 2.63 Å. Of the host's other atoms, these have drawn apart: N–Ga from 1.95 to 2.97 Å.", "relaxation_is_a_rough_one_from_an_extended_curve_in": "DD-r²SCAN and r²SCAN", "relaxation_energy_eV": {"HSE06": 1.78, "DD-r²SCAN": 1.9, "HISS": 1.87, "r²SCAN": 2.03}, "phonon_energy_meV": {"HSE06": 19, "DD-r²SCAN": 20, "HISS": 20, "r²SCAN": 19}, "Huang_Rhys_factor": {"HSE06": 87.0, "DD-r²SCAN": 91.0, "HISS": 88.0, "r²SCAN": 99.0}}], "electron_capture": {"reaction": "Rh_i(+1) + e⁻ → Rh_i(0)", "centre": "attractive", "energy_released_eV": {"HSE06": 1.23, "DD-r²SCAN": 1.4, "HISS": 1.54, "r²SCAN": 1.06}, "barrier_rests_on_an_extended_curve_in": "r²SCAN", "barrier_on_the_curves_eV": {"HISS": 0.08}, "Marcus's_barrier_eV": {"HISS": 0.0}, "absorbed_light_that_frees_the_carrier_eV": {"HSE06": 2.08, "DD-r²SCAN": 2.33, "HISS": 2.58, "r²SCAN": 1.74}, "doubts_on_the_cross_section": "An attractive centre often captures much faster through its hydrogen-like states.", "direct_multiphonon_cross_section_at_300_K_cm²": {"HSE06": 5.4e-16, "DD-r²SCAN": 3.9e-15, "HISS": 7.2e-14}, "its_range_among_the_hybrids_in_decades": 2.1, "in_HSE06": {"coupling_eV_per_u½Å": 0.028, "coupling_taken_at": "Rh_i(0)", "Sommerfeld_factor_at_300_K": 7.4, "coefficient_at_300_K_cm³_per_s": 1.4e-08, "cross_section_cm²": {"150 K": 1.9e-18, "450 K": 3.4e-15}, "its_activation_energy_near_300_K_eV": 0.15}}, "hole_capture": {"reaction": "Rh_i(0) + h⁺ → Rh_i(+1)", "centre": "neutral", "energy_released_eV": {"HSE06": 1.98, "DD-r²SCAN": 2.29, "HISS": 2.52, "r²SCAN": 1.31}, "barrier_rests_on_an_extended_curve_in": "HSE06, DD-r²SCAN, HISS and r²SCAN", "Marcus's_barrier_eV": {"HISS": 0.2}, "emitted_light_eV": {"HSE06": 1.13, "DD-r²SCAN": 1.36, "HISS": 1.48, "r²SCAN": 0.62}, "its_width_at_0_K_eV": {"HSE06": 0.3, "DD-r²SCAN": 0.3, "HISS": 0.31, "r²SCAN": 0.29}, "direct_multiphonon_cross_section_at_300_K_cm²": {"HSE06": 2.8e-23, "DD-r²SCAN": "under 1e-24", "HISS": "under 1e-24"}, "in_HSE06": {"coupling_eV_per_u½Å": 0.0085, "coupling_taken_at": "Rh_i(0)", "Sommerfeld_factor_at_300_K": 1.0, "coefficient_at_300_K_cm³_per_s": 2.8e-16, "cross_section_cm²": {"150 K": 6.9e-24, "450 K": 1.3e-22}, "its_activation_energy_near_300_K_eV": 0.08}}, "agreement_between_methods": {"the_level_lies": {"in the gap's upper half": "HSE06, DD-r²SCAN, HISS and r²SCAN"}, "the_lower_barrier_on_the_curves_is": {"the electron's": "HSE06, DD-r²SCAN and HISS", "neither, within 0.05 eV or both too high": "r²SCAN"}, "the_electron's_capture_is": {"not inverted": "HSE06, DD-r²SCAN, HISS and r²SCAN"}, "the_hole's_capture_is": {"inverted": "HSE06, DD-r²SCAN, HISS and r²SCAN"}, "range_of_λ_among_the_hybrids_as_percent_of_its_mean": 10}, "atoms_in_HSE06": {"orbital_that_takes_the_carrier": "By Löwdin's projections at x = 0.5 and one k-point, which can make like atoms differ, it has 52% on Rh1 (mostly d), 7% on N3 (mostly p), 6% on N2 (mostly p) and 5% on Ga4 (mostly p), and 2% on the half of the atoms that is furthest from the defect.", "bonds_and_near_distances_that_change_most_Å_from_+1_to_0": ["N3–Ga4 2.021 → 2.970", "N6–Rh1 2.425 → 3.286", "N4–Rh1 2.419 → 3.080", "Ga1–Rh1 2.293 → 2.796", "N5–Rh1 2.423 → 2.904", "Ga4–Rh1 2.603 → 2.203"], "columns": "atom | place at x = 0, in Å from the defect's middle | move to x = 1, in Å | moments at x = 0 and 1, in μB | Bader charges likewise", "nearest_atoms": ["Rh1 | 0.00 0.00 0.00 | -0.39 -0.05 0.84 | 1.35 0.58 | 0.27 -0.15", "N1 | 0.00 1.92 1.12 | 0.15 0.07 -0.09 | 0.06 0.02 | -1.64 -1.62", "N2 | 1.66 -0.96 1.12 | 0.06 0.03 -0.07 | 0.06 0.06 | -1.64 -1.64", "N3 | -1.67 -0.96 1.12 | -0.01 -0.53 -0.29 | 0.06 0.22 | -1.64 -1.46", "Ga2 | 0.00 2.06 -1.00 | 0.01 -0.22 0.07 | 0.01 0.00 | 1.63 1.68", "N4 | 0.00 -1.87 -1.53 | 0.04 0.00 -0.08 | 0.08 0.00 | -1.62 -1.68", "N5 | -1.62 0.94 -1.53 | 0.01 -0.01 -0.07 | 0.08 0.00 | -1.62 -1.66", "N6 | 1.63 0.94 -1.53 | 0.00 -0.01 -0.03 | 0.08 0.00 | -1.62 -1.68", "Ga4 | -1.66 0.96 1.77 | -0.12 0.32 0.15 | 0.00 0.01 | 1.67 1.42"]}, "curves_in_HSE06": {"columns": "x | Q in u½Å | the cell's energy in eV above its own minimum, of Rh_i(+1) | of Rh_i(0). Brackets mark a point that the curve leaves out, as one charge's electrons are changing their state there or before it, and a dash one that wasn't obtained.", "points": ["-0.44 | -4.99 | 2.657 | –", "-0.35 | -3.93 | 1.445 | –", "-0.25 | -2.78 | 0.632 | –", "-0.16 | -1.83 | 0.245 | (1.901)", "0.00 | 0.00 | 0.000 | 1.637", "0.12 | 1.40 | 0.093 | 1.458", "0.25 | 2.80 | 0.289 | 1.331", "0.38 | 4.21 | 0.470 | 1.172", "0.50 | 5.61 | 0.556 | 0.928", "0.62 | 7.01 | 0.549 | 0.616", "0.75 | 8.41 | 0.519 | 0.307", "0.88 | 9.82 | 0.550 | 0.083", "1.00 | 11.22 | 0.705 | 0.000", "1.16 | 13.07 | 1.150 | 0.162", "1.31 | 14.75 | (1.718) | 0.607", "1.48 | 16.55 | – | 1.386", "1.66 | 18.58 | – | 2.551"]}, "host_crystal": {"primitive_cell_Å": ["3.1839 0.0000 0.0000", "-1.5920 2.7574 0.0000", "0.0000 0.0000 5.1846"], "supercell_matrix": [[3, -1, 1], [-2, -3, 2], [1, -2, -2]], "nearest_image_Å": 12.6, "means_over_directions_in_r²SCAN": {"optical_permittivity": 5.43, "static_permittivity": 9.95, "mean_longitudinal_optical_phonon_meV": 91}, "masses_of_one_band_and_valley_in_HSE06": {"electron": {"density_of_states": 0.2, "harmonic_mean": 0.2}, "hole": {"density_of_states": 1.4, "harmonic_mean": 0.51}}}, "notes_on_the_results": {"notes_with_values_in_HSE06_unless_they_name_another_method": ["When the lowest Rh_i(0) was given a hole, it relaxed to a state 0.22 eV above the lowest Rh_i(+1).", "In HSE06, DD-r²SCAN and HISS an atom moves by over 0.6 Å, so one straight vibration describes the change only roughly.", "In r²SCAN an atom ended over 0.25 Å from its start, so the values are for another structure than HSE06's.", "In r²SCAN the carrier changes its orbital on the defect between the minima. The curves keep to one orbital, so barriers beyond that change are less sure.", "In r²SCAN a curve has a hump between the minima, so the straight line is a poor path, and its barriers, phonon energies and cross-sections may be far off."]}, "run_times": ["HSE06 relaxation and search for lower electronic states in our DFT code, 4 runs (157 atoms): 25 to 54 s each on one H100.", "HSE06 in our DFT code: both charges' relaxations, the points of both curves, and the searches for lower electronic states (157 atoms): 378 s on one H100.", "HSE06 relaxation of the perfect supercell, and band edges in the primitive cell, in our DFT code (156 atoms): 19 s on one H200.", "HSE06 electron–phonon couplings with the band edges in our DFT code (157 atoms): 92 s on one H100.", "DD-r²SCAN in our DFT code: both charges' relaxations, the points of both curves, and the searches for lower electronic states (157 atoms): 423 s on one H100.", "DD-r²SCAN relaxation of the perfect supercell, and band edges in the primitive cell, in our DFT code (156 atoms): 17 s on one H200.", "HISS in our DFT code: both charges' relaxations, the points of both curves, and the searches for lower electronic states (157 atoms): 402 s on one H100.", "HISS relaxation of the perfect supercell, and band edges in the primitive cell, in our DFT code (156 atoms): 28 s on one H200.", "r²SCAN in our DFT code: both charges' relaxations, the points of both curves, and the searches for lower electronic states (157 atoms): 2,446 s on 32 vCPUs (AMD EPYC 9755).", "r²SCAN relaxation of the perfect supercell, and band edges in the primitive cell, in our DFT code (156 atoms): 12 s on one H200."]}